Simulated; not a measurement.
{"formula": "FeNiPd", "space_group": "I4mm", "property": "orbital make-up of the electronic states", "method": {"name": "r²SCAN, with Löwdin's projections of the states", "program": "our DFT code", "known_error": "In our tests on 61 crystals, our DFT code and VASP agreed within 0.05 eV on a centre and 1 point on a share nine times in ten, but another choice of orbitals often changes a share by 10 to 60% of itself, and typically moves a centre by 0.1 eV, or by 0.3 for an early metal's d and 0.7 for a metal's p."}, "notes": ["Our DFT code projects the states on free atoms' orbitals, made orthogonal by Löwdin's method, and our own script averages over energy, so counts and shares are approximate.", "A shell's centre is the mean energy of the middle 80% of its filled states, over all its element's atoms, and its marks are the means around their 10% and 90% points. Its count includes its share of the bonds, so a formally empty shell has one too.", "Energies are from the Fermi level, and states are counted down to −12 eV. A shell may have gaps between its marks, so its centre is a mean and needn't be a level. Weight in a distant band can pull a mark far out, and the centre too.", "Densities of states are of both spins, and are converged to about 5%, except beside narrow peaks and in dips. Those at the Fermi level are averaged over about 0.1 eV, so beside a steep edge they take in its tail.", "The rest of the states lies in shells that aren't named, such as most elements' outer s, or in no orbital, as between the atoms. Most metals' empty p shells aren't projected on, so their neighbours' counts and shares take in part of that weight.", "The remaining notes are on the crystal's structure and ground state.", "r²SCAN puts the magnetic metals Cr, Fe and Co too low in energy beside many of their compounds, so one that has been made can seem unstable, most of all where that element is among its competing phases.", "r²SCAN can give a metal moments that are too large, or that the real one lacks, and can choose the wrong order."], "structure": {"cell": {"a": 2.657, "c": 10.713}, "sites": [["Fe", "2a", 0, 0, 0], ["Ni", "2a", 0, 0, 0.3495], ["Pd", "2a", 0, 0, 0.6755]], "relaxed_in": "r²SCAN", "starting_structure": "a calculated one from the Alexandria database"}, "values": {"filled_shells": {"Fe 3d": {"electrons_per_atom": 6.6, "centre_eV": -3.31, "lower_mark_eV": -5.3, "upper_mark_eV": -0.9}, "Ni 3d": {"electrons_per_atom": 8.8, "centre_eV": -2.14, "lower_mark_eV": -4.1, "upper_mark_eV": -0.8}, "Pd 4d": {"electrons_per_atom": 9.3, "centre_eV": -3.36, "lower_mark_eV": -5.4, "upper_mark_eV": -1.2}}, "states_at_the_fermi_level_per_eV_per_atom": 0.65, "mean_states_per_eV_per_atom_in_ranges_from_the_fermi_level": {"−1.5 to 0 eV": 1.27, "−0.3 to 0 eV": 0.81, "0 to 0.3 eV": 0.62, "0 to 1.5 eV": 0.79}, "shares_at_the_fermi_level_percent": {"Fe 3d": 39, "Ni 3d": 29, "Pd 4d": 14, "the rest": 18}, "states_at_the_fermi_level_per_eV_per_atom_of_its_element": {"Fe 3d": 0.76, "Ni 3d": 0.56, "Pd 4d": 0.27}}, "ground_state": {"method": "r²SCAN", "program": "our DFT code", "energy_above_hull_meV_per_atom": 70, "magnetic_order": "ferromagnetic"}, "notes_on_the_results": {"notes": ["Within 1.5 eV of the Fermi level the density of states, per eV and atom and averaged over about 0.1 eV, is highest (2.20) at −1.20 eV. Within 1.5 eV of the Fermi level it is lowest (0.60) at +0.95 eV."]}, "run_times": {"this_property": ["Our DFT code, r²SCAN single point with density of states (3 atoms, 14×14×14 k-mesh, 25×25×25 k-mesh for the density of states, spin-polarised): 27 s on 16 vCPUs (AMD EPYC)."]}}